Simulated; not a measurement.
{"formula": "Ba6Y2Ti4O17", "space_group": "P6_3/mmc", "property": "surface energy and band edges", "of": {"face": "(1 0 -1 3)", "terminations": ["Ba, with BaO at 0.30 Å beneath it as cut", "BaO, with Ba2YO at 0.20 Å beneath it as cut"]}, "method": {"name": "r²SCAN on a slab", "program": "dft"}, "notes": ["The slab's two sides differ, so its energy and stress are their means, and any pair of numbers is in the order of the terminations.", "The slab is bare and stoichiometric. A learned potential (PET-OMat) chose its cut.", "The remaining notes are on the crystal's structure and ground state.", "In a wide-gap oxide of Ti, V, Nb, Ta, Mo or W, the gap in r²SCAN is typically 0 to 15% below the measured edge of absorption, by our tests."], "caution": "Some of these results are doubtful; see the notes after them.", "structure": {"cell": {"a": 5.934, "c": 29.719}, "sites": [["Ba", "2a", 0, 0, 0], ["Ba", "2b", 0, 0, 0.25], ["Ba", "4f", "1/3", "2/3", 0.0897], ["Ba", "4f", "1/3", "2/3", 0.6843], ["Y", "4e", 0, 0, 0.1268], ["Ti", "4f", "1/3", "2/3", 0.2039], ["Ti", "4f", "1/3", "2/3", 0.5543], ["O", "4f", "1/3", "2/3", 0.005], ["O", "6h", 0.4819, 0.9638, 0.25], ["O", "12k", 0.1681, 0.3362, 0.5772], ["O", "12k", 0.1757, 0.3514, 0.1698]], "relaxed_in": "r²SCAN", "starting_structure": "a measured one from the Crystallography Open Database", "slab": {"atoms": 290, "thickness_A": 22.8, "surface_cell": {"a": 5.93, "b": 33.61, "gamma": 84.9}}}, "values": {"mean_surface_energy_J_per_m2": null, "ionisation_energy_eV": null, "electron_affinity_eV": null}, "ground_state": {"method": "r²SCAN", "program": "dft", "energy_above_hull_meV_per_atom": 0, "magnetic_order": "none"}, "notes_on_the_results": {"notes": ["As cut, the slab has an electric field inside, from a polar cut or from charge that passes between its sides, and it wasn't relaxed. Another termination of this face needn't have one. Such a field tilts a slab's levels, and makes its energy depend on its thickness. So its figures are unreliable, and none is given as a value.", "The cut breaks 19.6 Ba–O (2.52 to 3.00 Å), 4.0 Y–O (2.21 to 2.27 Å) and 1.0 Ti–O (1.91 Å) bonds per nm², besides 2.5 Ba–O (3.43 Å) contacts, for the two new faces together."], "on_the_method": {"known_error": "None applies, since it gives no value."}}, "run_times": {"this_property": ["The learned potential PET-OMat, first guess at the structure, which DFT may not use (58 atoms): 12 s on 4 vCPUs (AMD EPYC).", "The learned potential PET-OMat, screening and relaxations of candidate slabs, 6 runs: from 8 s (at most 128 atoms) to 9.3 min (at most 200 atoms, 4 faces) on 16 vCPUs, summing to 32 min.", "r²SCAN single point, 17 runs: from 24 s (116 atoms, 8 k-points) to 27 min (174 atoms, 20 k-points, cell with vacuum) on 16 vCPUs (Intel Xeon), summing to 1.7 h.", "r²SCAN single point, 5 runs (cell with vacuum): from 20 min to 42 min (both of those: 232 atoms, 20 k-points) on 32 vCPUs (Intel Xeon), summing to 2.4 h.", "r²SCAN single point, 2 runs (58 atoms, 20 k-points): 71 to 85 s each on 4 vCPUs (Intel Xeon).", "r²SCAN relaxation in a fixed cell, 6 runs (cell with vacuum): from 1.7 min (116 atoms, 3 k-points, 9 steps) to 23 min (174 atoms, 14 k-points, 7 steps) on 16 vCPUs (Intel Xeon), summing to 40 min.", "r²SCAN relaxation in a fixed cell (232 atoms, 14 k-points, cell with vacuum, 11 steps): 31 min on 32 vCPUs (Intel Xeon).", "r²SCAN single point with band energies, 2 runs (174 atoms, 5 k-points, bands at 13 k-points, cell with vacuum): 4.2 to 5.4 min each on 16 vCPUs (Intel Xeon).", "r²SCAN single point with band energies (58 atoms, 16 k-points, bands at 1 k-point): 34 s on 4 vCPUs (Intel Xeon).", "r²SCAN single point with band energies (232 atoms, 20 k-points, bands at 12 k-points, cell with vacuum): 47 min on 32 vCPUs (Intel Xeon).", "HSE06 single point (58 atoms, 16 k-points): 74 s on 32 vCPUs (Intel Xeon).", "HSE06 single point, 2 runs (116 atoms, 3 k-points, cell with vacuum): 4.9 to 10 min each on 16 vCPUs (Intel Xeon).", "Together these used 171 vCPU-hours.", "These runs were for 6 cuts of its faces together."]}}